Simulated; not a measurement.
{"formula": "WO3", "space_group": "P2_1/c", "property": "point defect", "of": {"defect": "F on O's site", "site": ["O", "4e", 0.0395, 0.5372, 0.2827]}, "method": {"name": "HSE06 supercell at one k-point, with the atoms relaxed from where r²SCAN left them after a search in PBEsol, and corrected for its size, with r²SCAN's changes of energy in a larger supercell of 160 atoms", "program": "VASP 6.6.1, with our DFT code for the band gap and the permittivities, and pydefect 0.10.1 for the correction", "known_error": "Twenty donors' levels were 0.13 eV from measured ones on average, but the eight deeper than 0.1 eV were 0.3 off and the worst 1.2; those tests had no larger supercell and no relaxation in the hybrid."}, "notes": ["Only the nearest neighbours are listed, so longer bonds may be left out. An element's sites are numbered in the order in which the structure lists them.", "In such a compound of W, HSE06's gap may be too wide as well as too narrow, and the levels' depths err with it.", "The remaining notes are on the crystal's structure and ground state.", "The gap in r²SCAN is typically 20 to 30% too narrow, by our tests."], "caution": "Some of these results are doubtful; see the notes after them.", "values": {"host_band_gap_eV": 3.08, "stable_charges": [1, 0], "transition_levels": [{"charges": "+1/0", "above_valence_band_eV": null, "below_conduction_band_eV": null}]}, "structure": {"cell": {"a": 5.285, "b": 5.193, "c": 7.742, "beta": 91.37}, "sites": [["W", "4e", 0.2458, 0.2351, 0.2139], ["O", "4e", 0.0395, 0.5372, 0.2827], ["O", "4e", 0.2482, 0.1849, 0.4941], ["O", "4e", 0.4687, 0.5315, 0.7173]], "relaxed_in": "r²SCAN", "starting_structure": "a calculated one from the Materials Project"}, "ground_state": {"method": "r²SCAN", "program": "our DFT code", "energy_above_hull_meV_per_atom": 0, "magnetic_order": "none"}, "notes_on_the_results": {"notes": ["Charges from +1 to −1 were calculated, in a supercell of 64 atoms whose images lie 10.4 Å apart. There, at one mean-value k-point, away from Γ, VASP relaxed 25 defect structures with PBEsol, and then, with r²SCAN, the best at each charge that the defect held. A relaxation stops, often at its first step in the second functional, once it is predicted to gain under 4 meV more in the first or 8 meV in the second, and that gain is counted. One that runs out of steps may have up to 50 meV left. The size correction (after Kumagai and Oba) uses a static permittivity of 10 to 60 by axis. Each of three sites of O had its own search through the charges. The numbers here are for the site O1, on which the defect costs least in r²SCAN, to within 0.05 eV, at a charge of +1.", "VASP then relaxed the perfect cell and two of the defect's structures in HSE06, on the same lattice. The perfect cell's atoms moved by up to 0.05 Å, which gained 0.16 eV, and the defect's structures were given the same moves beforehand. The valence-band top is the perfect cell's highest level, moved by r²SCAN's step from its k-point to the true top. The gap of 3.08 eV is HSE06's by our DFT code on r²SCAN's structure, less the 0.01 eV by which relaxing narrowed it at the cell's k-point. These values leave out spin–orbit coupling, which narrows the ground state's gap by 0.02 eV.", "A carrier that is widely spread in r²SCAN isn't shown to be localised in the hybrid. In so small a cell its exchange with itself and the size correction then make its level too deep, so that isn't settled.", "With r²SCAN, VASP also relaxed the states that are stable or nearly so in a larger supercell, of 160 atoms whose images lie 13.9 Å apart, and corrected them likewise. That changed their energies by −0.10 eV at +1. HSE06 wasn't run in that cell, and its energies at those charges are given the same changes.", "As the Fermi level rises through the gap, the defect's charge goes from +1 to 0. (+1/0) isn't settled, and came out 2.84 eV above the valence-band top and 0.24 eV below the conduction-band bottom. No negative state was found to be stable in the gap.", "Counting from the valence-band top, the study from r²SCAN's energies, in HSE06's gap of 3.09 eV on r²SCAN's structure, has (+1/0) shallow, about 0.016 eV from the conduction-band bottom by a hydrogen-like model.", "At a charge of +1, it has 2 W at 2.05 Å, where O had 2 W at 1.82 to 1.98 Å. At a charge of 0, with one unpaired electron and 80% of the atoms' spin on seven W, it has 2 W at 2.05 Å, where O had 2 W at 1.82 to 1.98 Å.", "The defect's own relaxation in HSE06 gained 0.04 eV at +1 and 0.09 eV at 0.", "The following capture's numbers are only for information, and aren't settled, since its level isn't. At a charge of 0 the defect can capture a hole from the valence-band top, which frees 2.84 eV. The atoms then move, by 2.9 amu^½ Å in mass-weighted distance, and give 0.45 eV to phonons, so the emission peaks at 2.39 eV. Of that relaxation, 0.20 eV is the correction for the cell's size, mostly for the ions' polarisation beyond it. The motion and its forces are only those within the cell. By the forces that set off that motion, the phonons' mean energy is 45 meV, and so the Huang–Rhys factor is 9.9. That makes the band 0.33 eV wide at half its height in the cold, and 0.40 eV at 300 K. The two states' parabolas cross 3.2 eV up, which is the classical barrier to capture without light. Any error in HSE06's gap passes into these energies.", "The levels on the other sites are only for information, and are from r²SCAN's energies in the first supercell, counted from HSE06's valence-band top. On O2 it costs 0.08 eV more in mid-gap, and has (+1/0) shallow, about 0.016 eV from the conduction-band bottom by a hydrogen-like model. On O3 it costs 0.07 eV more in mid-gap, and has (+1/0) shallow, about 0.016 eV from the conduction-band bottom by a hydrogen-like model."]}, "run_times": {"this_property": ["Our DFT code, r²SCAN single point (16 atoms, 48 k-points): 5 s on 4 vCPUs (AMD EPYC).", "Our DFT code, HSE06 single point with band energies (16 atoms, 48 k-points, bands at 4 k-points): 72 s on 16 vCPUs (Intel Xeon).", "Our DFT code, r²SCAN single point with band energies (16 atoms, 96 k-points, bands at 4 k-points): 7 s on 4 vCPUs (AMD EPYC).", "Our DFT code, r²SCAN DFPT Γ-point phonons, permittivity and Born charges with their ground state (16 atoms, 72 k-points, further k-points of its own for the field's response): 84 s on 16 vCPUs (Intel Xeon).", "pydefect, finite-size charge corrections, 31 runs: 2 to 3 s each on 4 vCPUs (AMD EPYC), summing to 69 s.", "Its runs, timed or not, include those on the perfect crystal, and the semilocal search for the defect's structures."]}}